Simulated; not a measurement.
{"formula": "Ca2MgSi2O7", "space_group": "P-42_1m", "property": "Pockels effect", "method": {"name": "r²SCAN perturbation theory for χ⁽²⁾, the Raman tensors, the Born charges and the vibrations at Γ, in a clamped cell at 0 K and at low optical frequency", "program": "The DFT code, with our own scripts for combining those by Veithen, Gonze and Ghosez's formula", "known_error": "In our tests on ten bulk crystals with gaps over 1.5 eV in r²SCAN, a main entry was typically 16% from the measured one and 0.6 to 1.3 times it, but three or four times off against films of AlN and GaN, and other entries were rougher."}, "notes": ["r is in Voigt's notation, with x, y and z along a, b and c. Symmetry gives the entries that aren't listed, and all change sign in the inverted crystal.", "Each largest value is over all polarisations of the light and directions of the field. The field's sense, which isn't given, is the one that makes r positive, and its parts' signs follow that.", "A field E changes the refractive index n by −n³rE/2.", "The remaining notes are on the crystal's structure and ground state.", "The gap in r²SCAN is typically 20 to 30% too narrow, by our tests."], "caution": "Some of these results are doubtful; see the notes after them.", "structure": {"cell": {"a": 7.821, "c": 4.984}, "sites": [["Ca", "4e", 0.1682, 0.6682, 0.4956], ["Mg", "2a", 0, 0, 0], ["Si", "4e", 0.3591, 0.8591, 0.0689], ["O", "2c", 0, 0.5, 0.8141], ["O", "4e", 0.3582, 0.8582, 0.7477], ["O", "8f", 0.0819, 0.1847, 0.7813]], "relaxed_in": "r²SCAN", "starting_structure": "a calculated one from the Materials Project"}, "values": {"largest_r_pm_per_V": 0.06, "largest_n3r_pm_per_V": 0.27, "largest_n3r_over_the_permittivity_along_the_field_pm_per_V": 0.02, "of_the_largest_r": {"light_polarised": "at θ = 46° from z and φ = 45° from x", "field": "at θ = 79° from z and φ = 45° from x", "electrons_part_pm_per_V": -0.04, "ions_part_pm_per_V": 0.1, "clamped_permittivity_along_the_field": 12.3, "vibrations_that_give_most": [{"frequency_cm-1": 261, "part_pm_per_V": -0.22, "kinetic_energy": "61% on Ca and 38% on O"}, {"frequency_cm-1": 126, "part_pm_per_V": 0.21, "kinetic_energy": "49% on Ca and 41% on O"}, {"frequency_cm-1": 154, "part_pm_per_V": -0.17, "kinetic_energy": "51% on O, 28% on Ca and 16% on Si"}]}, "of_the_largest_n3r_over_the_permittivity": {"light_polarised": "at θ = 49° from z and φ = 45° from x", "field": "at θ = 52° from z and φ = 45° from x", "refractive_index": 1.66, "r_pm_per_V": 0.05, "electrons_part_pm_per_V": -0.04, "ions_part_pm_per_V": 0.09, "clamped_permittivity_along_the_field": 10.4, "vibrations_that_give_most": [{"frequency_cm-1": 261, "part_pm_per_V": -0.17, "kinetic_energy": "61% on Ca and 38% on O"}, {"frequency_cm-1": 126, "part_pm_per_V": 0.17, "kinetic_energy": "49% on Ca and 41% on O"}]}, "r_pm_per_V": {"r41": 0.06, "r63": 0.02}, "electrons_parts_pm_per_V": {"r41": -0.04, "r63": -0.04}, "ions_parts_pm_per_V": {"r41": 0.09, "r63": 0.06}, "refractive_indices_for_light_polarised": {"across c": 1.656, "along c": 1.664}}, "measured": ["The measured refractive index is 1.64, for light polarised along c (quoted by Mindat).", "The measured refractive index is 1.632, for light polarised in the basal plane (quoted by Mindat).", "An index that is measured with visible or near-infrared light lies above its long-wavelength limit, and the more so the nearer the light is to the gap.", "Measured: refractive index 1.632 (akermanite, at 589 nm, in the basal plane).", "Measured: refractive index 1.632 (åkermanite, single crystal, at 589 nm, in the basal plane, synthetic).", "Measured: refractive index 1.638 (akermanite, at 589 nm, along c)."], "ground_state": {"method": "r²SCAN", "program": "dft", "energy_above_hull_meV_per_atom": 21, "magnetic_order": "none"}, "notes_on_the_results": {"notes": ["The electrons' response keeps r²SCAN's own gap, which is about 5.2 eV on its k-mesh, though a mesh can miss the band edges. The cell is clamped, as above its acoustic resonances, so the part that a piezoelectric strain adds is left out.", "An error of 0.06 eV/Å² in the force constants could change the largest r by up to about 0.03 pm/V.", "The product n³r is largest for about the same light and field as r.", "An error of 0.06 eV/Å² in the force constants could change the r in the largest n³r over the permittivity by up to about 0.03 pm/V."]}, "run_times": {"this_property": ["r²SCAN DFPT Raman tensors and χ⁽²⁾ with their ground state (24 atoms, 16 k-points, 36-point k-mesh for the density and further k-points of its own for the field's response): 61 s on 16 vCPUs (AMD EPYC).", "r²SCAN DFPT Γ-point phonons, permittivity and Born charges with their ground state (24 atoms, 45 k-points, further k-points of its own for the field's response): 60 s on 16 vCPUs (Intel Xeon).", "Together these used 32 vCPU-minutes."]}}